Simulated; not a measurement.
{"formula": "TaAl12", "space_group": "Im-3", "property": "Bader charges", "method": {"name": "r²SCAN, with Bader's analysis of the density", "program": "our DFT code", "known_error": "In our tests on over 100 crystals, our DFT code's and VASP's mean charges of an element differed by 0.01 e in the median, and by about 0.3 e at most, in perchlorates, where our DFT code's match a calculation with all the electrons."}, "notes": ["A Bader charge is not an oxidation state: in a salt it's usually smaller, and in an alloy it also counts how the atoms share the space.", "Our own script averages the atoms' charges, and gives any maximum of the density on a bond between two like atoms of a non-metal or metalloid to those atoms.", "Electrons between the atoms, as in an electride, count as an atom's unless the density has a maximum there.", "The values leave out spin–orbit coupling."], "values": {"mean_charges_e": {"Ta": -2.1, "Al": 0.18}, "mean_basin_volumes_Å3": {"Ta": 26.6, "Al": 16.2}}, "structure": {"cell": {"a": 7.621}, "sites": [["Ta", "2a", 0, 0, 0], ["Al", "24g", 0, 0.1889, 0.3074]], "relaxed_in": "r²SCAN", "starting_structure": "a calculated one, made by putting other elements into a structure from the Materials Project or the Crystallography Open Database and relaxing it with the learned potential PET-OMat"}, "ground_state": {"method": "r²SCAN", "program": "our DFT code", "energy_above_hull_meV_per_atom": 72, "magnetic_order": "none"}, "run_times": {"this_property": ["Our DFT code, r²SCAN single point with Bader charges (13 atoms, 8×8×8 k-mesh): 2.5 min on 4 vCPUs (AMD EPYC)."]}}